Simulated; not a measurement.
{"material": "amorphous Bi₆₃Te₃₇ oxide", "family": "optical oxide films and glasses", "design": {"base": "Te", "second": "Bi", "second_percent": 63, "third": null, "third_percent": 0, "fourth": null, "fourth_percent": 0}, "nominal_atomic_percent": {"Bi": 23.46, "O": 62.76, "Te": 13.78}, "method": "One cell of this glass, which learned potentials quenched from the melt and DFT then relaxed. One cell's values scatter about the glass's. Springs kept the hot anions from pairing. So fast a quench leaves more disorder than a real glass has, and the composition may really crystallise or unmix. VASP then calculated the cells in r²SCAN+rVV10 at one k-point, without spin. A cell counts as relaxed if no force is over 0.15 eV/Å. A learned potential proposes how the ions follow a strain or a field, and directions in which it slides are pinned. That can leave one cell's modulus a fifth too high. The moduli are Voigt's averages, an upper bound. Neighbours are counted within 1.32 times the cation's usual distance to its three nearest anions, and their means are over the cations. The mean bond length averages each kind of bond's median. The formation energy is from the elements' crystals and molecules, whose runs had their own cutoff and k-meshes, with no correction. The electrons' responses are plain r²SCAN's. ε∞ and the Born charges are from our DFT code, by perturbation theory on a 3×3×3 mesh, and the ions' part of κ from its r²SCAN+rVV10 forces at one k-point. For the charges and the ions' part, our DFT code first relaxed each cell's atoms and volume again, in r²SCAN+rVV10. ε∞, the other values and any relaxed structure shown are of the cells as VASP had relaxed them. The spectrum is VASP's, of independent electrons on a 2×2×2 mesh, with the empty bands raised by HSE06's shift. Tauc's line is fitted where α is 30,000 to 200,000 per cm, and no gap is given where it ends well below the cells' lowest transitions. The index is at 633 nm, from our DFT code's ε∞, with that spectrum's dispersion.", "check_against_measurements": {"summary": "Against measurements on dense films and bulk glasses of oxides and oxynitrides, this method's mean error, and its root-mean-square error in a change, were: density 1% low and 5% (45 cases); Young's modulus 18% low and 21% (29 cases); index 1% high and 3% (34 cases); dielectric constant κ 3% low and 37% (76 cases); Tauc gap 13% low and 23% (31 cases, and 1 with no value). Over amorphous materials of all sorts, they were 1% high and 2% for 50 bond lengths, and 1% high and 13% for 53 coordination numbers. No formation energy or thermal conductivity was compared. Those cases had ε∞, the Born charges and the forces from VASP, so the index and κ with our DFT code's haven't been compared with measurements.", "properties": {"density": {"bar": "met", "least_change_taken_as_resolved": "12%"}, "Young's modulus": {"bar": "missed, with an error in a change of 21% (23% among films), against a bar of 11% and 64% for predicting no change", "least_change_taken_as_resolved": "26%"}, "refractive index": {"bar": "missed, with an error in a change of 4.1% among films, against a bar of 3.5% and 19% for predicting no change", "least_change_taken_as_resolved": "7%"}, "dielectric constant κ": {"bar": "missed, with an error in a change of 37% (45% among films), against a bar of 15% and 90% for predicting no change", "least_change_taken_as_resolved": "57%"}, "Tauc gap": {"bar": "missed, with an error in a change of 23%, against a bar of 9% and 39% for predicting no change", "least_change_taken_as_resolved": "26%"}, "mean bond length": {"bar": "missed, with an error in a change of 2.7% among films, against a bar of 2% and 22% for predicting no change", "least_change_taken_as_resolved": "4%"}, "mean coordination number": {"bar": "missed, with an error in a change of 13% (15% among films), against a bar of 10% and 69% for predicting no change", "least_change_taken_as_resolved": "17%"}}}, "atoms_in_the_cell": {"Bi": 24, "O": 64, "Te": 14}, "density_g_per_cm3": 7.47, "youngs_modulus_gpa": null, "mean_coordination": 5.026, "mean_bond_length_angstrom": 2.22, "formation_energy_ev_per_atom": -1.255, "static_dielectric_constant": 27.047, "refractive_index": 2.337, "tauc_gap_ev": 3.339, "bulk_modulus_gpa": null, "shear_modulus_gpa": null, "electronic_dielectric_constant": 5.087, "hse06_gap_between_levels_at_gamma_ev": 3.528, "failures": [], "structure_from_the_learned_potential": {"cubic_cell_side_angstrom": 12.207, "positions_angstrom": {"Bi": [[12.122, 6.179, 11.972], [9.713, 7.976, 8.519], [6.211, 8.41, 9.203], [0.128, 1.333, 3.679], [4.406, 1.842, 4.872], [2.905, 10.842, 3.866], [7.009, 2.724, 12.056], [10.763, 1.194, 0.58], [10.419, 5.914, 4.256], [8.491, 11.456, 2.973], [10.848, 3.043, 6.786], [1.81, 7.549, 3.836], [8.417, 6.569, 11.427], [3.845, 5.137, 2.262], [4.258, 11.382, 10.214], [5.919, 11.153, 6.561], [1.973, 0.701, 7.118], [2.051, 6.887, 7.654], [7.881, 0.241, 9.479], [9.956, 3.677, 10.276], [12.068, 9.836, 5.571], [4.969, 2.175, 8.339], [2.91, 7.769, 11.728], [6.44, 9.471, 0.481]], "O": [[8.565, 2.133, 1.467], [6.057, 3.817, 6.824], [4.238, 6.736, 3.615], [5.714, 10.5, 8.602], [2.656, 6.159, 0.873], [9.581, 10.073, 4.311], [3.49, 2.376, 6.799], [6.06, 0.956, 7.047], [0.885, 8.37, 1.64], [10.095, 8.838, 6.49], [1.936, 4.949, 3.393], [6.415, 0.29, 3.074], [4.936, 3.958, 11.447], [0.734, 11.177, 7.967], [8.085, 11.057, 6.911], [10.758, 11.415, 12.202], [8.708, 7.133, 4.709], [3.541, 0.421, 8.528], [12.178, 3.853, 5.011], [4.696, 9.415, 4.31], [0.358, 4.163, 10.594], [1.371, 6.461, 5.666], [9.858, 10.771, 9.601], [6.645, 3.894, 1.982], [2.007, 9.316, 5.172], [9.365, 4.516, 2.842], [10.721, 6.749, 2.247], [3.596, 11.992, 5.503], [8.116, 6.354, 9.31], [5.178, 8.125, 1.607], [8.607, 1.842, 10.71], [0.335, 8.498, 7.87], [7.938, 11.436, 11.502], [4.386, 4.197, 4.614], [4.987, 10.948, 1.058], [2.567, 9.591, 9.497], [1.101, 7.341, 10.692], [1.054, 5.082, 8.076], [5.857, 0.765, 10.168], [4.039, 5.792, 7.065], [10.629, 0.527, 2.534], [2.291, 2.376, 4.456], [10.935, 8.046, 0.028], [3.766, 0.831, 2.76], [11.106, 1.373, 5.462], [9.213, 4.227, 5.822], [0.775, 1.171, 1.009], [10.389, 5.83, 10.703], [7.838, 8.179, 7.414], [11.877, 8.24, 4.1], [3.485, 0.643, 0.066], [7.95, 8.79, 10.316], [8.864, 3.776, 8.455], [3.575, 6.293, 10.199], [7.102, 9.599, 2.807], [6.09, 6.553, 11.303], [1.744, 1.835, 10.595], [0.783, 2.422, 8.191], [5.15, 9.292, 10.96], [9.379, 1.33, 7.433], [8.523, 0.463, 4.759], [0.807, 11.639, 4.295], [8.249, 4.367, 11.45], [10.092, 6.137, 7.41]], "Te": [[0.716, 9.789, 9.249], [5.785, 8.174, 3.438], [5.356, 5.264, 5.853], [11.241, 8.558, 1.903], [9.619, 12.106, 6.222], [8.408, 5.255, 7.343], [1.842, 4.198, 5.181], [8.45, 8.87, 5.511], [5.216, 0.546, 1.595], [9.457, 10.25, 11.34], [5.2, 5.318, 10.195], [1.648, 3.682, 9.329], [2.245, 2.04, 0.171], [8.056, 3.178, 3.013]]}}, "structure_relaxed_by_dft": {"cubic_cell_side_angstrom": 12.027, "positions_angstrom": {"Bi": [[0.311, 5.677, 11.7], [9.441, 7.309, 8.929], [6.061, 8.864, 9.02], [12.024, 1.058, 3.722], [4.122, 1.806, 4.726], [2.879, 10.351, 3.912], [6.528, 2.518, 11.617], [10.635, 0.552, 0.44], [10.143, 5.659, 4.276], [8.691, 11.235, 3.108], [10.881, 3.043, 6.958], [1.739, 7.055, 3.166], [8.411, 6.325, 0.265], [4.205, 4.978, 1.342], [4.085, 11.723, 10.186], [5.775, 11.124, 6.172], [1.804, 0.596, 7.032], [2.61, 7.067, 6.846], [7.818, 0.298, 9.048], [9.292, 3.746, 9.918], [11.962, 9.275, 5.592], [4.86, 2.426, 8.059], [2.98, 7.944, 11.358], [6.614, 9.503, 0.264]], "O": [[8.426, 1.601, 1.87], [5.973, 3.853, 5.956], [4.318, 6.35, 2.989], [5.254, 10.729, 8.233], [2.541, 6.041, 0.604], [9.592, 9.73, 4.55], [3.225, 2.398, 6.519], [5.745, 1.151, 6.624], [0.28, 7.555, 1.312], [10.102, 8.225, 6.637], [1.363, 4.865, 3.067], [6.263, 11.966, 3.489], [4.81, 3.959, 10.784], [0.786, 10.711, 7.859], [8.134, 11.072, 6.905], [11.399, 10.714, 11.623], [8.399, 6.835, 4.939], [3.244, 0.914, 8.658], [11.832, 3.841, 5.088], [4.922, 9.344, 4.401], [0.089, 4.685, 9.629], [1.48, 6.223, 5.24], [9.809, 11.639, 9.672], [6.792, 3.88, 1.838], [2.132, 8.752, 5.278], [9.404, 4.106, 2.889], [9.853, 6.695, 2.347], [3.579, 11.618, 5.513], [7.755, 7.269, 10.398], [4.94, 8.784, 1.656], [8.317, 1.798, 10.692], [0.662, 8.024, 7.614], [8.864, 11.001, 0.215], [4.158, 3.952, 3.919], [5.773, 11.478, 0.551], [2.509, 9.36, 9.546], [1.05, 7.288, 10.485], [1.859, 4.997, 7.528], [5.641, 1.194, 9.922], [4.483, 6.217, 5.822], [10.715, 11.7, 2.352], [1.972, 2.168, 4.081], [9.764, 8.164, 0.26], [3.625, 0.11, 2.521], [11.549, 1.241, 6.026], [8.909, 4.062, 5.812], [0.764, 0.999, 1.336], [10.016, 5.508, 11.163], [7.827, 7.91, 7.672], [11.754, 7.833, 3.871], [3.249, 1.153, 11.756], [7.441, 10.202, 10.003], [7.448, 3.344, 8.276], [3.901, 6.575, 9.928], [7.374, 9.251, 2.624], [5.582, 6.246, 0.05], [1.151, 3.149, 11.571], [0.782, 2.47, 8.139], [4.993, 9.222, 10.88], [9.41, 1.348, 7.506], [9.264, 0.574, 4.777], [0.87, 11.297, 4.452], [7.533, 4.402, 10.992], [9.186, 5.302, 8.275]], "Te": [[0.692, 9.245, 9.081], [5.862, 8.236, 3.205], [5.4, 5.227, 4.557], [10.722, 8.345, 1.983], [9.853, 11.872, 6.423], [7.568, 4.718, 6.988], [1.679, 4.166, 4.841], [8.433, 8.555, 5.784], [5.345, 0.588, 2.002], [9.757, 10.105, 10.807], [5.554, 5.623, 10.27], [1.68, 3.899, 9.039], [2.132, 2.194, 0.804], [7.907, 2.969, 3.05]]}}, "notes_on_the_results": {"why_null": "Values of youngs_modulus_gpa, bulk_modulus_gpa and shear_modulus_gpa that aren't known to be sound are left out."}, "run_times": ["r²SCAN response to a field in our DFT code, 8 runs (102 atoms): 41 to 49 s each on one H100.", "r²SCAN+rVV10 relaxation in our DFT code, 4 runs (102 atoms): 76 to 684 s each on 8 vCPUs (AMD EPYC, Intel Xeon).", "r²SCAN+rVV10 force constants in our DFT code, along moves proposed by the learned potential PET-MAD-S 1.6, 4 runs (102 atoms): 155 to 331 s each on 8 vCPUs (AMD EPYC, Intel Xeon)."]}